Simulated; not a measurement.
{"formula": "Y3Co4Ge4", "space_group": "Immm", "property": "plasma frequency and Fermi velocity", "method": {"name": "r²SCAN", "program": "The DFT code and BoltzTraP2 26.3.1", "known_error": "In our tests on 28 metals, its plasma frequencies missed the measured ones by 13% in the median and were mostly too high, most of all in the magnets Fe and FeSn, at 1.7 and 2.6 times the measured."}, "notes": ["BoltzTraP2 interpolated the bands from 1233 irreducible k-points. The sums over the Fermi surface are at 300 K, without spin–orbit coupling, averaged over magnetic domains. The plasma frequency is Drude's, unscreened. All electrons are taken to have one mean free path λ, which isn't calculated. Correlations that make electrons heavier are left out.", "These are the figures of the magnetic order that is given, and can change much with that order.", "The remaining notes are on the crystal's structure and ground state.", "r²SCAN puts the magnetic metals Cr, Fe and Co too low in energy beside many of their compounds, so one that has been made can seem unstable, most of all where that element is among its competing phases.", "r²SCAN can give a metal moments that are too large, or that the real one lacks, and can choose the wrong order."], "caution": "The crystal's structure or ground state is in some doubt; see the notes after the results.", "values": {"plasma_frequency_eV": 1.52, "rms_fermi_velocity_1e5_m_per_s": 2.43, "resistivity_times_mean_free_path_1e-16_ohm_m2": 55.6, "lowest_plasma_frequency_eV": 1.3, "highest_plasma_frequency_eV": 1.71, "resistivity_times_mean_free_path_along_best_axis_1e-16_ohm_m2": 43.6, "resistivity_times_mean_free_path_along_worst_axis_1e-16_ohm_m2": 72.3}, "structure": {"cell": {"a": 4.149, "b": 6.665, "c": 13.596}, "sites": [["Y", "2a", 0, 0, 0], ["Y", "4j", 0.5, 0, 0.372], ["Co", "8l", 0, 0.3213, 0.326], ["Ge", "4h", 0, 0.1922, 0.5], ["Ge", "4i", 0, 0, 0.2209]], "relaxed_in": "r²SCAN", "starting_structure": "a calculated one from the Alexandria database"}, "ground_state": {"method": "r²SCAN", "program": "dft", "energy_above_hull_meV_per_atom": 27, "magnetic_order": "antiferromagnetic"}, "notes_on_the_results": {"notes": ["The plasma frequency is 1.71 eV along b, 1.53 along c and 1.30 along a, with a root mean square of 1.52. On their own k-mesh, these sums have 0.26 states per eV and atom at the Fermi level.", "The resistivity times λ is 43.6 × 10⁻¹⁶ Ω m² along b, 58.1 along c and 72.3 along a, with a harmonic mean of 55.6.", "The remaining notes are on the crystal's structure and ground state.", "In its magnetic order, a distortion shifts atoms by up to 0.01 Å, which is averaged out in the structure that is given."]}, "run_times": {"this_property": ["r²SCAN single point with band energies, 11 runs (22 atoms, 288 k-points, spin-polarised): from 2.2 min (bands at 216 k-points) to 6.2 min (bands at 320 k-points) on 16 vCPUs (Intel Xeon), summing to 37 min.", "BoltzTraP2, band interpolation and Boltzmann transport, 4 runs (22 atoms): from 3 s (18 bands, 68 irreducible k-points) to 9 s (18 bands, 1,233 irreducible k-points) on 4 vCPUs (AMD EPYC), summing to 19 s.", "Together these used 9.9 vCPU-hours."]}}